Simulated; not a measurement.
{"formula": "CaMgSi", "space_group": "Pnma", "property": "infrared spectrum", "method": {"name": "r²SCAN, from the harmonic vibrations at Γ and the Born charges", "program": "dft", "known_error": "In our tests of r²SCAN on 200 measured infrared and Raman lines of 41 crystals, half of the frequencies were within 1.6% and nine in ten within 7%, soft ones worst, but no intensity was compared with a measurement."}, "notes": ["By symmetry, the optical modes are 6Ag + 3B1g + 6B2g + 3B3g, seen in Raman spectra alone; 5B1u + 2B2u + 5B3u, seen in infrared spectra alone; and 3Au, seen in neither.", "The lines are at their harmonic, transverse frequencies. Stability away from Γ wasn't calculated. Intensities are areas, averaged over directions and for a mole of the formula as it's written. A relative one has the largest as 100, and is null where symmetry forbids the line. Brackets give the direction of the field that is absorbed. Only the main shares of the kinetic energy are given. A line with no motion named may still stretch bonds."], "caution": "Some of these results are doubtful; see the notes after them.", "structure": {"cell": {"a": 7.473, "b": 4.426, "c": 8.272}, "sites": [["Ca", "4c", 0.0189, 0.25, 0.1811], ["Mg", "4c", 0.1435, 0.25, 0.5639], ["Si", "4c", 0.271, 0.25, 0.8861]], "relaxed_in": "r²SCAN", "starting_structure": "a measured one from the Crystallography Open Database"}, "values": {"infrared_active_lines": 12, "strongest_line_cm-1": null}, "ground_state": {"method": "r²SCAN", "program": "dft", "energy_above_hull_meV_per_atom": 0, "magnetic_order": "none"}, "notes_on_the_results": {"notes": ["In r²SCAN the least direct gap is only 0.18 eV, which is too small for us to rely on the response to a field. So the spectrum's numbers are only as calculated, and none but the number of lines counts as a value.", "The second strongest line, at 289 cm⁻¹, is 92% as strong as the strongest, so a small error could make them change places.", "The Born charges, as means over directions and each element's atoms, are 2.32 for Ca, 1.60 for Mg and −3.92 for Si.", "The highest longitudinal wave lies at 334 cm⁻¹.", "The remaining notes are on the crystal's structure and ground state.", "Learned potentials relaxed some other structures of this formula and put them higher, and DFT didn't calculate them, so one may still be lower.", "In r²SCAN, a gap as narrow as this crystal's is often half the real one, or less."]}, "run_times": {"this_property": ["r²SCAN DFPT Γ-point phonons, permittivity and Born charges with their ground state (12 atoms, 144 k-points, further k-points of its own for the field's response): 86 s on 16 vCPUs (AMD EPYC)."]}}